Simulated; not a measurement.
{"formula": "Cs2SO4", "space_group": "Pnma", "property": "relaxed structure and ground state", "method": {"name": "revPBE", "program": "dft", "in_general": "The crystal is relaxed with density functional theory in a plane-wave PAW code, using revPBE, a GGA functional, with spin. DFT starts from a learned potential's guess (PET-MAD or PET-OMat) where that lies near the starting structure, and from the starting structure too where the guess goes far. A few collinear magnetic orders are tried wherever a moment survives, and the relaxation keeps the starting symmetry unless such an order lowers it. All this is at 0 K, for perfectly ordered crystals, without zero-point energy, spin–orbit coupling, a Hubbard U or long-range dispersion forces."}, "structure": {"cell": {"a": 8.979, "b": 6.414, "c": 11.485}, "sites": [["Cs", "4c", 0.0036, 0.25, 0.1848], ["Cs", "4c", 0.3433, 0.25, 0.9115], ["S", "4c", 0.2579, 0.25, 0.586], ["O", "4c", 0.2041, 0.25, 0.461], ["O", "4c", 0.4252, 0.25, 0.5894], ["O", "8d", 0.1993, 0.0575, 0.6463]], "relaxed_in": "revPBE", "starting_structure": "a measured one from the Crystallography Open Database", "before_relaxation": {"space_group": "Pnma", "cell": {"a": 8.239, "b": 6.256, "c": 10.937}, "sites": [["Cs", "4c", 0.0112, 0.25, 0.2015], ["Cs", "4c", 0.323, 0.25, 0.9094], ["S", "4c", 0.2594, 0.25, 0.5827], ["O", "4c", 0.2023, 0.25, 0.4546], ["O", "4c", 0.4374, 0.25, 0.5867], ["O", "8d", 0.1961, 0.0576, 0.6446]]}}, "values": {"volume_Å3_per_atom": 23.62, "density_g_per_cm3": 3.63, "formation_energy_eV_per_atom": -1.725, "band_gap_eV": 4.77, "least_direct_gap_eV": 4.77, "magnetic_order": "none"}, "measured": ["Measured at an unlisted temperature: a = 8.239 Å, b = 6.256 Å and c = 10.937 Å (Weber et al., Journal of Physics: Condensed Matter 1, 8543, 1989; COD 1530987). The relaxed volume is 17.3% larger. In the measured cell, the relaxed fractional coordinates put every atom within 0.20 Å of its measured place. One Cs atom's nearest neighbours in the measured crystal include O at 3.18 Å, and in the relaxed one those two lie 3.75 Å apart."], "notes_on_the_results": {"notes": ["Relaxed Cs₂SO₄: space group Pnma, 28 atoms in the primitive cell, 23.62 Å³ per atom, 3.63 g/cm³", "Neighbours: Cs1 has 9 O at 3.17 to 3.65 Å. Cs2 has 11 O at 3.28 to 3.77 Å [2 more O at 4.50 Å]. S has 4 O (1 at 1.50 and 3 at 1.51 Å). O1 has 1 S at 1.51 Å and 5 Cs at 3.17 to 3.65 Å. O2 has 1 S at 1.50 Å and 5 Cs at 3.23 to 3.77 Å. O3 has 1 S at 1.51 Å and 5 Cs at 3.31 to 3.53 Å. The shortest Cs–S distance is 3.72 Å.", "Formation energy: −1.725 eV per atom, from bcc Cs (space group Im-3m), orthorhombic S₈ (space group Fddd) and O₂ molecules.", "Magnetism: no moments survive from a start with parallel spins.", "Band gap (revPBE): 4.77 eV, direct, at Γ."]}, "run_times": {"this_calculation": ["revPBE single point, 2 runs (28 atoms): 22 s (72 k-points) and 62 s (24 k-points, spin-polarised) on 4 vCPUs (AMD EPYC).", "revPBE relaxation, 2 runs (28 atoms): 9 s (18 k-points, 2 steps) and 2.3 min (24 k-points, 15 steps) on 16 vCPUs.", "revPBE single point with band energies (28 atoms, 18 k-points, bands at 54 k-points): 12 s on 16 vCPUs (AMD EPYC).", "revPBE single point with band energies (28 atoms, 18 k-points, bands at 4 k-points): 16 s on 4 vCPUs (AMD EPYC).", "Together these used 50 vCPU-minutes."]}}